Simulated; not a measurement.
{"formula": "Ti3Ir2Ga", "space_group": "P4/mmm", "property": "altermagnetism and spin splitting", "method": {"name": "r²SCAN", "program": "dft", "known_error": "Its classing of a given order agreed with a second analysis for all 137 antiferromagnets in our tests, so it is as sure as the calculated order and structure."}, "notes": ["The values leave out spin–orbit coupling.", "The remaining notes are on the crystal's structure and ground state.", "r²SCAN can give a metal moments that are too large, or that the real one lacks, and can choose the wrong order."], "caution": "The crystal's structure or ground state is in some doubt; see the notes after the results.", "structure": {"cell": {"a": 2.897, "c": 10.994}, "sites": [["Ti", "1a", 0, 0, 0], ["Ti", "2g", 0, 0, 0.3171], ["Ir", "2h", 0.5, 0.5, 0.1523], ["Ga", "1d", 0.5, 0.5, 0.5]], "relaxed_in": "r²SCAN", "starting_structure": "a calculated one from the Alexandria database"}, "values": {"is_altermagnet": false, "largest_spin_moment_within_a_sphere_μB": 0.55}, "ground_state": {"method": "r²SCAN", "program": "dft", "energy_above_hull_meV_per_atom": 40, "magnetic_order": "antiferromagnetic", "kind_of_order_is_decided_in_this_method": false}, "notes_on_the_results": {"notes": ["In the calculated order, spins are parallel out to 2.90 Å, and opposed in all of the Ti2–Ti2 pairs at 4.02 Å and in none at 4.10 Å. An element's sites are numbered as they come in the structure. The real crystal's pattern can be another.", "It isn't an altermagnet, since a translation takes one spin's atoms to the other's, which makes the two spins' bands the same at every k-point. None of the orders that were searched is one.", "The remaining notes are on the crystal's structure and ground state.", "The magnetic order is undecided, since the lowest states are too close to rank with confidence."]}}